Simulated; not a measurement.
{"formula": "Cs2HgBr4", "space_group": "P2_1/c", "property": "phonon spectrum", "method": {"name": "harmonic phonons by finite displacements in r²SCAN+rVV10", "program": "Our DFT code for the forces and phonopy 4.13 for the interpolation, with our own scripts for the force constants and sums", "known_error": "In our tests of r²SCAN, 11 of 136 crystals with a measured structure had an imaginary mode, and in 7 crystals whose lowest mode was at 20i to 73i cm⁻¹, VASP's lay within 9 cm⁻¹ of it."}, "notes": ["The LO–TO splitting is from Born charges and ε∞ found by perturbation theory in our DFT code with r²SCAN.", "The optical frequencies at Γ are without the shift of the longitudinal modes.", "The zone's boundary is listed only where a wave doubles the cell.", "A negative frequency is an imaginary one.", "Wavevectors q are in the reciprocal axes of the conventional cell.", "The values leave out spin–orbit coupling.", "The remaining notes are on the crystal's structure and ground state.", "The gap of a halide in r²SCAN+rVV10 is typically 25 to 35% too narrow, by our tests."], "caution": "Some of these results are doubtful; see the notes after them.", "values": {"has_imaginary_modes": null, "highest_frequency_cm-1": 183, "optical_frequencies_at_gamma_cm-1": [-3, 10, 16, 17, 21, 24, 26, 27, 27, 29, 29, 30, 31, 32, 32, 33, 34, 36, 36, 38, 40, 40, 42, 42, 42, 43, 44, 45, 46, 47, 47, 47, 51, 51, 52, 55, 56, 57, 57, 58, 59, 61, 61, 62, 62, 62, 65, 66, 66, 67, 67, 68, 69, 71, 72, 72, 73, 74, 75, 78, 81, 83, 84, 84, 85, 150, 150, 151, 151, 152, 155, 156, 162, 169, 169, 169, 169, 172, 173, 174, 174], "highest_longitudinal_frequency_at_gamma_cm-1": 183, "frequencies_at_zone_boundary_cm-1": {"q = (1/2, 1/2, 0)": [-7, -7, 13, 13, 20, 20, 21, 21, 25, 25, 27, 27, 29, 29, 30, 30, 31, 31, 33, 33, 38, 38, 41, 41, 43, 43, 45, 45, 45, 45, 47, 47, 50, 50, 52, 52, 54, 54, 57, 57, 57, 57, 59, 59, 60, 60, 61, 61, 64, 64, 66, 66, 67, 67, 69, 69, 71, 71, 74, 74, 78, 78, 80, 80, 82, 82, 84, 84, 151, 151, 151, 151, 160, 160, 163, 163, 166, 166, 167, 167, 172, 172, 175, 175], "q = (1/2, 0, 0)": [-3, 10, 12, 12, 12, 15, 18, 21, 22, 24, 24, 24, 29, 29, 30, 31, 33, 33, 34, 34, 34, 36, 37, 39, 41, 42, 44, 44, 47, 48, 48, 49, 49, 51, 51, 51, 53, 53, 54, 56, 58, 59, 59, 59, 61, 64, 64, 64, 65, 66, 66, 66, 68, 69, 69, 70, 70, 73, 73, 73, 77, 77, 79, 79, 81, 82, 83, 85, 150, 150, 152, 152, 158, 158, 164, 166, 167, 167, 167, 168, 172, 173, 173, 174], "q = (0, 1/2, 0)": [4, 4, 16, 16, 17, 17, 24, 24, 25, 25, 28, 28, 30, 30, 32, 32, 33, 33, 34, 34, 37, 37, 39, 39, 41, 41, 45, 45, 45, 45, 48, 48, 48, 48, 49, 49, 51, 51, 51, 51, 52, 52, 58, 58, 59, 59, 61, 61, 62, 62, 64, 64, 68, 68, 69, 69, 70, 70, 72, 72, 76, 76, 78, 78, 88, 88, 93, 93, 151, 151, 151, 151, 152, 152, 160, 160, 169, 169, 170, 170, 172, 172, 180, 180], "q = (0, 0, 1/2)": [7, 7, 11, 11, 14, 14, 19, 19, 23, 23, 25, 25, 26, 26, 31, 31, 32, 32, 34, 34, 35, 35, 40, 40, 41, 41, 43, 43, 44, 44, 45, 45, 48, 48, 49, 49, 52, 52, 54, 54, 58, 58, 59, 59, 62, 62, 63, 63, 65, 65, 66, 66, 67, 67, 69, 69, 71, 71, 73, 73, 75, 75, 83, 83, 84, 84, 86, 86, 150, 150, 151, 151, 154, 154, 163, 163, 169, 169, 170, 170, 173, 173, 175, 175], "q = (1/2, 0, 1/2)": [8, 8, 12, 12, 17, 17, 19, 19, 21, 21, 24, 24, 27, 27, 31, 31, 32, 32, 35, 35, 37, 37, 39, 39, 40, 40, 42, 42, 47, 47, 48, 48, 52, 52, 52, 52, 54, 54, 55, 55, 58, 58, 60, 60, 61, 61, 64, 64, 64, 64, 67, 67, 68, 68, 71, 71, 73, 73, 74, 74, 76, 76, 79, 79, 81, 81, 83, 83, 150, 150, 153, 153, 158, 158, 165, 165, 167, 167, 167, 167, 172, 172, 173, 173], "q = (1/2, 1/2, 1/2)": [8, 8, 14, 14, 19, 19, 20, 20, 24, 24, 24, 24, 29, 29, 31, 31, 34, 34, 36, 36, 38, 38, 39, 39, 41, 41, 44, 44, 47, 47, 48, 48, 50, 50, 50, 50, 54, 54, 56, 56, 59, 59, 59, 59, 60, 60, 61, 61, 63, 63, 66, 66, 68, 68, 68, 68, 73, 73, 75, 75, 77, 77, 79, 79, 82, 82, 84, 84, 151, 151, 151, 151, 159, 159, 163, 163, 167, 167, 167, 167, 172, 172, 175, 175], "q = (0, 1/2, 1/2)": [10, 10, 16, 16, 18, 18, 21, 21, 25, 25, 26, 26, 29, 29, 32, 32, 35, 35, 36, 36, 38, 38, 40, 40, 43, 43, 44, 44, 45, 45, 46, 46, 47, 47, 48, 48, 50, 50, 51, 51, 53, 53, 56, 56, 60, 60, 62, 62, 63, 63, 64, 64, 67, 67, 69, 69, 72, 72, 72, 72, 76, 76, 76, 76, 89, 89, 91, 91, 150, 150, 152, 152, 153, 153, 160, 160, 169, 169, 169, 169, 172, 172, 179, 179]}, "dispersion_cm-1": {"(ζ, 0, 0)": {"ζ = 0": [-3, 0, 0, 0, 10, 16, 17, 21, 24, 26, 27, 27, 29, 30, 30, 31, 32, 32, 33, 34, 36, 36, 39, 40, 41, 42, 42, 42, 43, 44, 45, 46, 47, 47, 48, 51, 51, 53, 55, 56, 57, 57, 59, 59, 61, 62, 62, 62, 63, 66, 66, 67, 67, 67, 69, 71, 72, 72, 73, 74, 75, 78, 81, 81, 83, 84, 84, 85, 150, 150, 151, 151, 153, 156, 162, 165, 169, 169, 169, 170, 172, 173, 174, 174], "ζ = 1/4*": [-5, 9, 13, 14, 14, 15, 17, 20, 23, 25, 25, 26, 26, 27, 29, 30, 31, 33, 33, 35, 35, 36, 39, 39, 40, 42, 42, 44, 45, 46, 46, 49, 49, 49, 50, 50, 52, 52, 56, 57, 58, 58, 59, 60, 62, 63, 63, 63, 65, 65, 65, 66, 67, 67, 69, 70, 71, 72, 74, 75, 76, 77, 80, 80, 82, 82, 84, 85, 149, 150, 152, 154, 154, 155, 163, 165, 168, 168, 169, 169, 172, 172, 173, 174], "ζ = 1/3": [-5, 11, 12, 13, 14, 16, 19, 20, 21, 22, 26, 26, 27, 27, 30, 30, 31, 33, 34, 35, 35, 37, 37, 38, 41, 42, 43, 43, 46, 47, 48, 49, 50, 50, 50, 51, 51, 53, 56, 57, 57, 58, 59, 60, 62, 63, 64, 64, 65, 65, 65, 66, 67, 67, 69, 70, 71, 72, 74, 74, 77, 77, 79, 80, 82, 82, 84, 85, 150, 150, 152, 153, 156, 157, 164, 166, 167, 167, 168, 168, 172, 172, 173, 174], "ζ = 1/2": [-3, 10, 12, 12, 12, 15, 18, 21, 22, 24, 24, 24, 29, 29, 30, 31, 33, 33, 34, 34, 34, 36, 37, 39, 41, 42, 44, 44, 47, 48, 48, 49, 49, 51, 51, 51, 53, 53, 54, 56, 58, 59, 59, 59, 61, 64, 64, 64, 65, 66, 66, 66, 68, 69, 69, 70, 70, 73, 73, 73, 77, 77, 79, 79, 81, 82, 83, 85, 150, 150, 152, 152, 158, 158, 164, 166, 167, 167, 167, 168, 172, 173, 173, 174]}, "(0, ζ, 0)": {"ζ = 0": [-3, 0, 0, 0, 10, 16, 17, 21, 24, 26, 27, 27, 29, 29, 30, 31, 32, 32, 33, 34, 36, 36, 39, 40, 40, 42, 42, 42, 43, 44, 45, 46, 47, 47, 48, 51, 51, 52, 55, 56, 57, 57, 58, 59, 61, 61, 62, 62, 64, 65, 66, 66, 67, 68, 68, 69, 71, 72, 72, 73, 74, 75, 78, 82, 83, 84, 85, 98, 150, 151, 151, 152, 152, 155, 156, 162, 169, 169, 169, 171, 172, 173, 174, 183], "ζ = 1/8*": [-4, 4, 6, 8, 10, 17, 19, 22, 24, 25, 27, 27, 29, 29, 31, 31, 31, 32, 33, 35, 36, 37, 38, 40, 40, 41, 42, 43, 43, 45, 45, 46, 47, 48, 48, 50, 51, 51, 55, 56, 57, 57, 57, 59, 61, 61, 61, 62, 64, 64, 66, 66, 67, 68, 68, 69, 71, 71, 72, 73, 74, 75, 78, 81, 85, 85, 86, 98, 150, 151, 151, 152, 152, 154, 156, 162, 169, 169, 169, 171, 172, 173, 175, 183], "ζ = 1/4*": [-3, 7, 9, 10, 19, 20, 21, 22, 23, 25, 26, 27, 29, 30, 30, 31, 31, 32, 33, 36, 36, 37, 37, 39, 40, 42, 43, 43, 44, 45, 46, 46, 48, 48, 49, 50, 50, 51, 53, 56, 56, 57, 58, 59, 59, 60, 61, 62, 63, 64, 65, 65, 67, 68, 69, 69, 70, 71, 72, 73, 74, 75, 78, 79, 86, 86, 88, 96, 150, 151, 151, 152, 152, 154, 157, 162, 169, 169, 169, 170, 172, 173, 176, 183], "ζ = 1/2": [4, 4, 16, 16, 17, 17, 24, 24, 25, 25, 28, 28, 30, 30, 32, 32, 33, 33, 34, 34, 37, 37, 39, 39, 41, 41, 45, 45, 45, 45, 48, 48, 48, 48, 49, 49, 51, 51, 51, 51, 52, 52, 58, 58, 59, 59, 61, 61, 62, 62, 64, 64, 68, 68, 69, 69, 70, 70, 72, 72, 76, 76, 78, 78, 88, 88, 93, 93, 151, 151, 151, 151, 152, 152, 160, 160, 169, 169, 170, 170, 172, 172, 180, 180]}, "(0, 0, ζ)": {"ζ = 0": [-3, 0, 0, 0, 10, 16, 17, 21, 24, 26, 27, 27, 29, 29, 30, 31, 32, 32, 33, 34, 36, 36, 39, 40, 41, 42, 42, 42, 43, 44, 45, 46, 47, 47, 47, 51, 51, 53, 55, 56, 57, 57, 59, 59, 61, 62, 62, 62, 64, 66, 66, 66, 67, 67, 69, 70, 72, 72, 72, 73, 74, 78, 81, 83, 83, 84, 85, 88, 150, 150, 151, 151, 152, 156, 162, 164, 169, 169, 169, 171, 172, 174, 174, 175], "ζ = 1/4*": [4, 4, 6, 10, 11, 15, 17, 19, 24, 24, 26, 27, 27, 28, 30, 32, 32, 33, 33, 34, 35, 37, 38, 40, 40, 41, 41, 42, 44, 44, 45, 45, 47, 48, 48, 49, 52, 53, 54, 55, 57, 58, 59, 60, 62, 62, 63, 64, 64, 64, 66, 66, 67, 68, 70, 70, 71, 72, 73, 73, 74, 76, 82, 83, 83, 84, 85, 88, 150, 150, 151, 151, 153, 155, 162, 163, 169, 169, 169, 170, 172, 174, 174, 175], "ζ = 1/2": [7, 7, 11, 11, 14, 14, 19, 19, 23, 23, 25, 25, 26, 26, 31, 31, 32, 32, 34, 34, 35, 35, 40, 40, 41, 41, 43, 43, 44, 44, 45, 45, 48, 48, 49, 49, 52, 52, 54, 54, 58, 58, 59, 59, 62, 62, 63, 63, 65, 65, 66, 66, 67, 67, 69, 69, 71, 71, 73, 73, 75, 75, 83, 83, 84, 84, 86, 86, 150, 150, 151, 151, 154, 154, 163, 163, 169, 169, 170, 170, 173, 173, 175, 175]}}, "density_of_states": {"bin_width_cm-1": 10, "percent_of_modes": [2, 6, 9, 11, 13, 12, 14, 9, 5, 0, 0, 0, 0, 0, 1, 7, 7, 5, 0], "percent_imaginary": 0.2}, "mean_frequency_cm-1": null, "zero_point_energy_meV_per_atom": null, "vibrational_entropy_J_per_K_mol_atoms": null, "isochoric_heat_capacity_J_per_K_mol_atoms": null}, "structure": {"cell": {"a": 7.7, "b": 10.196, "c": 15.777, "beta": 117.7}, "sites": [["Cs", "4e", 0.055, 0.0087, 0.3284], ["Cs", "4e", 0.3788, 0.1081, 0.1105], ["Hg", "4e", 0.3313, 0.7153, 0.0723], ["Br", "4e", 0.1145, 0.6632, 0.4094], ["Br", "4e", 0.2236, 0.6927, 0.6979], ["Br", "4e", 0.3162, 0.1832, 0.8691], ["Br", "4e", 0.3269, 0.0386, 0.5851]], "relaxed_in": "r²SCAN+rVV10", "starting_structure": "a measured one from the Crystallography Open Database"}, "ground_state": {"method": "r²SCAN+rVV10", "program": "our DFT code", "energy_above_hull_meV_per_atom": 3, "magnetic_order": "none"}, "notes_on_the_results": {"notes": ["The force constants are from frozen waves at 8 distinct wavevectors, on a superlattice that is at least 15 Å across. One more wave was calculated, where the interpolation was imaginary. 2 further waves were calculated apart, and the interpolation doesn't use them.", "It isn't settled whether any mode is imaginary. The lowest calculated mode is 7i cm⁻¹ at q = (1/2, 1/2, 0). That mode's stiffness is within the calculation's noise of zero. It has 47% of its kinetic energy on Br and 45% on Cs. Cs moves furthest.", "The sums over the modes don't count as values, since they need every mode to be real, which is in doubt. With every imaginary mode, which is 0.2% of all, taken as a real one of the same size, the sums over the zone give a mean frequency of 71 cm⁻¹, a zero-point energy of 13.2 meV per atom, and at 298 K an entropy of 58.0 and a heat capacity of 24.6 J/(K·mol of atoms). The lowest gap in the spectrum runs from 98 to 149 cm⁻¹.", "The dispersion's lines are in the reciprocal axes of the conventional cell, and run from Γ up to the wave that doubles the primitive cell. A point with * is interpolated, which is least sure for the lowest branches, and can make a real mode imaginary. At ζ = 0 the longitudinal modes have their shift for that direction. Here the interpolation may well make the lowest modes too soft."]}, "run_times": {"this_property": ["Our DFT code, r²SCAN+rVV10 single point, 278 runs: from 13 s (28 atoms, 20 k-points) to 2.9 min (112 atoms, 5 k-points) on 16 vCPUs, summing to 4.7 h.", "Our DFT code, r²SCAN DFPT permittivity and Born charges with their ground state (28 atoms, 18 k-points, further k-points of its own for the field's response): 57 s on 16 vCPUs (AMD EPYC).", "phonopy, phonon spectrum and thermal properties from given force constants (28 atoms): 6 s on 4 vCPUs (AMD EPYC).", "phonopy, phonon density of states from given force constants (28 atoms): 2 s on 4 vCPUs (AMD EPYC).", "phonopy, phonon dispersion from given force constants (28 atoms): 2 s on 4 vCPUs (AMD EPYC).", "Together these used 76 vCPU-hours."]}}